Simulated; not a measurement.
{"formula": "Mg(O2)F2", "space_group": "C2/m", "property": "band gap", "method": {"name": "HSE06, without phonons or spin–orbit coupling", "program": "dft", "known_error": "We have no test on such magnets, and in our tests on 44 magnetic insulators of 3d metals HSE06 missed the measured gap by 0.7 eV on average."}, "notes": ["Whether the gap is direct is judged in the zone of the magnetic cell, which is twice as large as the crystal's primitive cell and folds its bands.", "The remaining notes are on the crystal's structure and ground state.", "r²SCAN+rVV10 can choose the wrong magnetic order, or give one to a crystal that really has none."], "caution": "The crystal's structure or ground state is in some doubt; see the notes after the results.", "structure": {"cell": {"a": 5.302, "b": 3.046, "c": 8.068, "beta": 89.94}, "sites": [["Mg", "2a", 0, 0, 0], ["O", "4i", 0.0152, 0, 0.4261], ["F", "4i", 0.333, 0, 0.1157]], "relaxed_in": "r²SCAN+rVV10", "starting_structure": "a calculated one from the Alexandria database"}, "values": {"band_gap_eV": 4.43, "gap_type": "indirect", "least_direct_gap_eV": 4.68, "sizes_of_the_largest_moments_within_atomic_spheres_μB": {"O": 0.56}}, "ground_state": {"method": "r²SCAN+rVV10", "program": "dft", "energy_above_hull_meV_per_atom": 81, "band_gap_eV": 2.55, "magnetic_order": "antiferromagnetic"}, "notes_on_the_results": {"notes": ["The remaining notes are on the crystal's structure and ground state.", "In its magnetic order, a distortion strains the crystal by up to 0.8% and shifts atoms by up to 0.04 Å, which is averaged out in the structure that is given."]}, "run_times": {"this_property": ["HSE06 single point with band energies (10 atoms, 48 k-points, bands at 1 k-point, spin-polarised): 10 s on 16 vCPUs (AMD EPYC)."]}}